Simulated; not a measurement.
{"title": "HCl splitting its H–Cl bond, from starts over GaCl and Sb, on bare GaSb(110) (after 1 HCl)", "sort": "a cation's further halogenation", "process": "chemical etching, by neutral molecules or atoms in a vacuum, with no ions, light or solvent", "equation": "*GaCl + HCl(g) → *GaCl–Cl + H (on 1 Sb)", "notation": "A star marks an atom that is bound to the rest of the solid, a dot a dangling bond, and (g) one molecule or atom in the gas. A cation is written with every halogen that touches it, shared ones included, and without its other anions, so that isn't its valence.", "surface": "bare GaSb(110). The surface had already been through *Ga + *Sb + HCl(g) → *Ga–Cl + *Sb–H. Each earlier step gave the lowest such product that a search found, whatever its barrier.", "molecules": ["HCl, hydrogen chloride"], "series": [{"series": "A molecule parts over two of the surface's atoms (the etchant: HCl; the proton's relay: none; the surface: bare GaSb(110); the atoms to which its halves are drawn: Ga and Sb; the earlier steps' gas: HCl)", "what_changes": "the number of earlier steps on that atom", "here": "1"}, {"series": "A molecule parts over two of the surface's atoms (the etchant: HX; the proton's relay: none; the surface: bare GaSb(110); the earlier steps: 1 × HX on one Ga; the atoms to which its halves are drawn: Ga and Sb)", "what_changes": "the halogen X", "here": "Cl"}], "method": {"slab": "The slab was cut from the bulk crystal, with 5 atomic layers and a bare, relaxed back. The lowest 2 are held. For this record DFT relaxed all but the 24 held atoms of the slab's 62 (Ga₃₀Sb₃₀HCl), in a periodic cell of 12.95 by 12.21 Å at 90° (1.58 nm²) that is 25 Å high. The cell's sides and the held atoms' places were set beforehand, with our DFT code, another plane-wave PAW code.", "dft": "Plane-wave PAW DFT in VASP 6.6.1, with a cutoff of 500 eV, a 2×2 mesh of k-points shifted from Γ by 0.5 and 0.5 of a step, Gaussian smearing of 0.01 eV and a dipole correction. Each gas is one molecule in a box, at the same cutoff. The PAW datasets are VASP's Cl_h, Ga_d, H_GW and Sb_GW, whose projectors are applied in real space on slabs. Structures were converged on r²SCAN+rVV10's own forces, to 0.045 eV/Å unless a doubt says otherwise, by our optimiser, in which a learned potential only chooses the next point. Each energy is then a single point from a fresh start, with its total moment held at a whole number. Where a closed shell on a slab had orbitals that polarise easily, or a narrow gap, a start with opposed moments was tried too, and a triplet if that won, if the gap was narrow or, in r²SCAN+rVV10, if one atom had filled and empty levels close together. A molecule with a small gap was tried at other total moments. Other methods began from r²SCAN+rVV10's moments, and on a slab kept an open shell's total. The lowest state is given, and that search can miss a lower one. The values in HSE06-D3(BJ), rev-vdW-DF2 and RPBE are such single points on r²SCAN+rVV10's structures, and not those methods' own minima or saddles. RPBE has no dispersion term, so can put a state that dispersion binds, as it does a large adsorbed molecule, far too high. Short launches in RPBE start each run, seed its spins, and print the charges of r²SCAN+rVV10's orbitals, which they then hold still. Their energies and forces, of which VASP can warn, aren't used. HSE06's exact exchange is on VASP's coarser grid (PRECFOCK = Fast), which by an estimate puts about 1% of such cases off by 0.02 to 0.05 eV, or over 10% of a small value.", "search": "Paths were searched with the potential PET-MAD (PET-MAD-S 1.6, learned from r²SCAN without spin), with D3(BJ) added. From 4 choices of reacting atoms it relaxed 104 poses with the bonds half made, tried to climb from 15 of them to saddles, and drove the bonds from 10 other starts, and found 22 paths, repeats included. The choices were of these sorts: over two bonded atoms; over two atoms that aren't bonded. 5 of the lowest paths were then tried in DFT. The record gives one that runs downhill from the gas if there is one, and otherwise the lowest, preferring those without side reactions. Each saddle has a negative curvature in DFT, and was followed down on both sides. A lower path, or another reaction altogether, may exist. Any barrier between the gas and the path's start wasn't searched for in DFT. Beside those counts, a second search from 29 new starts, with another learned potential, offered DFT two further paths.", "zero_point_terms": "They are harmonic, from the vibrations of 12 atoms at and around the reacting bonds, with all the others held. DFT's are from central differences of 0.03 Å, which soften the turning of an X–H, so that a free H₂'s or HF's reads up to about 200i cm⁻¹. "}, "known_errors": ["This sort of step hasn't been checked against measurements. Where 17 saddles from the same search were set against experiments, mostly for small molecules on silicon and metals, r²SCAN+rVV10's energy from the gas was off by 0.38 eV on average (70% of their mean size), and too low in 16. These checks, and any counts of repeated searches, are from calculations in our DFT code, another code. The quickest 26 of 28 steps that were searched afresh in both codes had the same sort of outcome, though in one a search found only a part of the path. Their r²SCAN+rVV10 barriers and other energies differed by a mean 0.018 eV (under 2%), and by at most 0.05 eV but for two reaction energies (0.13 and 0.28 eV), whose searches probably found different products. The other 2 weren't compared.", "In a random 44 steps with a whole barrier, a harder search from another seed moved that by a mean 0.04 eV (3%), and lowered no highest saddle by over 0.05 eV, but in two it found only a barrier 0.3 or 0.5 eV (5 or 48%) higher. Of eight with a partial or stray path, it lowered one by 1.05 eV (75% of those barriers' mean). Of 11 with no barrier, it gave a saddle in one. ", "Energies are electronic ones, extrapolated to no smearing, with no zero-point, thermal or entropy terms and no spin–orbit coupling. They hold for this slab and coverage, and the slab's size wasn't varied for this case.", "A surface that earlier steps prepared may not be in its lowest form. "], "doubts": ["Some of these results are doubtful; see the notes after them."], "reacting_bonds": {"mechanism_searched": "The molecule's Cl goes to Ga. Its H is drawn towards Sb, but may end elsewhere.", "site_and_mechanism": "over two atoms that aren't bonded", "bonds_to_form": ["Ga49–Cl63"], "bonds_to_break": ["Cl63–H64"], "pairs_that_the_search_drew_together": ["Sb56–H64"]}, "outcome": "One saddle was found on the path. The reacting atom loses a halogen on the way, so the path doesn't end in the named product.", "values": [{"quantity": "barrier, for a later part of the step, on a path to another product", "definition": "The energy of the saddle less that of the adsorbed complex. The path itself starts 0.32 eV above the latter, and no barrier between those two was calculated.", "eV": {"r²SCAN+rVV10": 0.34, "HSE06-D3(BJ)": 0.38, "rev-vdW-DF2": 0.28, "RPBE": 0.29}, "agreement": "The slab's 3 methods with dispersion span 0.10 eV, or 29% of r²SCAN+rVV10's value.", "zero_point_term_to_add_eV": {"r²SCAN+rVV10": -0.08}}, {"quantity": "saddle's energy from the gas, for a later part of the step, on a path to another product", "definition": "The energy of the saddle less that of the reactants apart. It's negative where the saddle lies below the gas's level.", "eV": {"r²SCAN+rVV10": -0.3, "HSE06-D3(BJ)": -0.29, "rev-vdW-DF2": -0.29, "RPBE": 0.2}, "agreement": "The slab's 3 methods with dispersion agree on the sign, and span 0.01 eV, or 3% of r²SCAN+rVV10's value. RPBE, without dispersion, has the opposite sign to r²SCAN+rVV10.", "zero_point_term_to_add_eV": {"r²SCAN+rVV10": -0.05}}, {"quantity": "reverse barrier, for a part of the step, with further reactions", "definition": "The energy of the saddle less that of the path's end. It isn't that of the equation as written, since other bonds have changed too (in the path's end, Ga49–Cl61 parted).", "eV": {"r²SCAN+rVV10": 0.61, "HSE06-D3(BJ)": 0.63, "rev-vdW-DF2": 0.55, "RPBE": 0.57}, "agreement": "The slab's 3 methods with dispersion span 0.08 eV, or 13% of r²SCAN+rVV10's value.", "zero_point_term_to_add_eV": {"r²SCAN+rVV10": -0.06}}, {"quantity": "adsorption energy", "definition": "The energy of the adsorbed complex less that of the reactants apart. It's negative where the gas binds, before it reacts. Only places near the reacting sites were searched.", "eV": {"r²SCAN+rVV10": -0.64, "HSE06-D3(BJ)": -0.67, "rev-vdW-DF2": -0.57, "RPBE": -0.1}, "agreement": "The slab's 3 methods with dispersion agree on the sign, and span 0.10 eV, or 16% of r²SCAN+rVV10's value. RPBE, without dispersion, has the same sign as r²SCAN+rVV10.", "zero_point_term_to_add_eV": {"r²SCAN+rVV10": 0.04}}, {"quantity": "reaction energy, with further reactions", "definition": "The energy of the path's end less that of the reactants apart. It's negative where the step releases energy. The product is the minimum in which this path ends, and may not be the lowest. It isn't that of the equation as written, since other bonds have changed too (in the path's end, Ga49–Cl61 parted).", "eV": {"r²SCAN+rVV10": -0.91, "HSE06-D3(BJ)": -0.92, "rev-vdW-DF2": -0.84, "RPBE": -0.37}, "agreement": "The slab's 3 methods with dispersion agree on the sign, and span 0.08 eV, or 9% of r²SCAN+rVV10's value. RPBE, without dispersion, has the same sign as r²SCAN+rVV10.", "zero_point_term_to_add_eV": {"r²SCAN+rVV10": 0.02}}], "states": {"about": "All of these are r²SCAN+rVV10's, unless a key names another method. An atom's number is its place in the cell, and a bonded neighbour is any atom within about 1.3 times the sum of the covalent radii, which at a saddle can be a mere contact. Energies count from the surface before the step, with any arriving gas far away. An imaginary wavenumber is from DFT's curvature along a direction that the optimiser's model gave, so its size is roughly a lower limit. Stiff vibrations are the harmonic ones above 1300 cm⁻¹, of the atoms around the reacting bonds alone. A slab's gap and edges are those of the whole thin slab at its k-points, surface states and underside included, so they aren't the material's own. Those points omit Γ, so they can overstate even the slab's gap, and serve only to compare states. Where a molecule has no bound empty level, its LUMO is a state of its box. The dipole is the whole cell's, and is positive where its positive end is on top. Bader's charges are from VASP's smooth valence density, in basins that critic2 found, and in tests lay up to 0.23 e from those of our DFT code (about 6% of Si's, and 10% of H's). ", "in_order": [{"state": "the surface before the step", "is": "a minimum", "stiff_vibrations_per_cm": [1944], "bonded_neighbours_Å": {"Ga49": "Cl61 2.20, Sb59 2.63, Sb43 2.64, Sb55 2.73", "Sb56": "Ga52 2.62, Ga50 2.63, Ga39 2.67"}, "bader_charges_e": {"Ga49": 0.68, "Sb56": -0.22}, "gap_eV": {"r²SCAN+rVV10": 1.32, "HSE06-D3(BJ)": 1.66}, "band_edges_from_the_vacuum_eV": {"r²SCAN+rVV10": {"highest_filled": -5.32, "lowest_empty": -4.0}, "HSE06-D3(BJ)": {"highest_filled": -5.45, "lowest_empty": -3.78}}, "dipole_e_Å": -0.18}, {"state": "the arriving gas", "is": "a molecule of HCl", "lengths_Å": {"Cl63–H64": 1.28}, "stiff_vibrations_per_cm": [2979], "bonded_neighbours_Å": {"Cl63": "H64 1.28", "H64": "Cl63 1.28"}, "bader_charges_e": {"Cl63": -0.3, "H64": 0.3}, "homo_lumo_gap_eV": {"r²SCAN+rVV10": 7.79, "HSE06-D3(BJ)": 8.3}}, {"state": "the adsorbed complex", "is": "a minimum off the path, the lowest that was found with the gas whole, which may lie at another site", "energy_eV": -0.64, "lengths_Å": {"Cl63–H64": 1.37, "Cl63–Ga51": 2.62, "H64–Cl61": 1.93}, "stiff_vibrations_per_cm": [1826, 1945], "bonded_neighbours_Å": {"Ga51": "Sb45 2.62, Sb57 2.62, Sb55 2.65, Cl63 2.62", "Cl61": "Ga49 2.30", "Cl63": "H64 1.37, Ga51 2.62", "H64": "Cl63 1.37"}, "bader_charges_e": {"Ga51": 0.47, "Cl61": -0.61, "Cl63": -0.45, "H64": 0.42, "sum over the atoms from the gas": -0.04}, "gap_eV": {"r²SCAN+rVV10": 1.34, "HSE06-D3(BJ)": 1.67}, "dipole_e_Å": -0.08, "other_bonds_since_the_reactants": "Ga51–Cl63 formed"}, {"state": "the path's start", "is": "a minimum", "energy_eV": -0.32, "lengths_Å": {"Ga49–Cl63": 2.64, "Cl63–H64": 1.36, "Sb56–H64": 2.42}, "other_bonds_since_the_reactants": "Ga53–Cl61 formed, and Ga49–Cl61 parted"}, {"state": "the saddle", "is": "a saddle", "energy_eV": -0.3, "lengths_Å": {"Ga49–Cl63": 2.5, "Cl63–H64": 1.51, "Sb56–H64": 2.11}, "angles_deg": {"H64–Cl63–Ga49": 110}, "stiff_vibrations_per_cm": [1951], "bonded_neighbours_Å": {"Ga49": "Cl63 2.50, Sb43 2.62, Sb59 2.62, Sb55 2.69", "Sb56": "H64 2.11, Ga50 2.64, Ga52 2.67, Ga39 2.67", "Cl63": "H64 1.51, Ga49 2.50", "H64": "Cl63 1.51, Sb56 2.11"}, "bader_charges_e": {"Ga49": 0.52, "Sb56": -0.34, "Cl63": -0.46, "H64": 0.22, "sum over the atoms from the gas": -0.24}, "gap_eV": {"r²SCAN+rVV10": 1.31, "HSE06-D3(BJ)": 1.66}, "dipole_e_Å": -0.21, "other_bonds_since_the_reactants": "Ga53–Cl61 formed, and Ga49–Cl61 parted"}, {"state": "the path's end", "is": "a minimum", "energy_eV": -0.91, "lengths_Å": {"Ga49–Cl63": 2.21, "Cl63–H64": 3.14, "Sb56–H64": 1.7}, "stiff_vibrations_per_cm": [1947, 1979], "bonded_neighbours_Å": {"Ga49": "Cl63 2.21, Sb59 2.62, Sb43 2.66, Sb55 2.73", "Sb56": "H64 1.70, Ga52 2.66, Ga50 2.67, Ga39 2.69", "Cl63": "Ga49 2.21", "H64": "Sb56 1.70"}, "bader_charges_e": {"Ga49": 0.68, "Sb56": -0.02, "Cl63": -0.63, "H64": -0.21, "sum over the atoms from the gas": -0.84}, "gap_eV": {"r²SCAN+rVV10": 1.29, "HSE06-D3(BJ)": 1.63}, "dipole_e_Å": -0.35, "other_bonds_since_the_reactants": "Ga53–Cl61 formed, and Ga49–Cl61 parted"}]}, "structures": {"about": "Positions in Å of the reacting groups and the atoms that hold them, with the vacuum along +z. The minima and saddles are r²SCAN+rVV10's. The slab is periodic in its plane, so two bonded atoms may be printed a cell apart.", "the path's start": "Ga39 6.46 -0.04 12.79; Sb43 4.27 1.45 12.69; Ga49 4.13 3.19 14.64; Ga50 4.23 -2.64 14.41; Ga52 8.67 -2.59 14.43; Sb55 6.51 4.43 14.73; Sb56 6.42 -1.36 15.11; Sb59 2.16 4.77 15.28; Cl63 4.59 1.55 16.66; H64 5.37 0.58 16.11", "the saddle": "Ga39 6.45 -0.02 12.73; Sb43 4.27 1.46 12.67; Ga49 4.17 3.09 14.72; Ga50 4.17 -2.65 14.41; Ga52 8.69 -2.58 14.44; Sb55 6.51 4.43 14.73; Sb56 6.39 -1.37 15.04; Sb59 2.20 4.71 15.30; Cl63 4.76 1.47 16.53; H64 5.58 0.35 15.96", "the path's end": "Ga39 6.43 0.05 12.70; Sb43 4.26 1.54 12.76; Ga49 4.08 3.06 14.93; Ga50 4.04 -2.73 14.43; Ga52 8.89 -2.75 14.41; Sb55 6.44 4.43 14.79; Sb56 6.47 -1.68 14.76; Sb59 2.14 4.78 15.28; Cl63 4.41 1.64 16.60; H64 6.52 -0.63 16.10"}, "notes_on_the_results": {"doubts": ["By the path's start, Ga53–Cl61 formed too. The search didn't ask for that, and the energies include it.", "By the path's end, Ga49–Cl61 parted too. The search didn't ask for that, and the energies include it.", "By the path's start Cl61 has already moved by over 1 Å, with Ga53–Cl61 formed, and Ga49–Cl61 parted. No saddle was located for that, and one may lie higher."]}, "run_times": ["search for the lowest product with the learned potential PET-MAD and D3(BJ), 2 runs (62 to 64 atoms): 155 to 191 s each on 16 vCPUs (AMD EPYC).", "r²SCAN+rVV10 relaxation in VASP, with the learned potential PET-MAD choosing the steps, 7 runs (60 to 64 atoms): 714 to 2,668 s each on 32 vCPUs (AMD EPYC).", "r²SCAN+rVV10 single point in VASP, after a rough start in RPBE, 10 runs (60 to 64 atoms): 1,270 to 3,703 s each on 32 vCPUs (AMD EPYC, Intel Xeon).", "r²SCAN+rVV10 relaxation of a molecule in VASP, with the learned potential PET-MAD choosing the steps (2 atoms): 57 s on 8 vCPUs (AMD EPYC).", "r²SCAN+rVV10 single point of a molecule in VASP, after a rough start in RPBE (2 atoms): 91 s on 8 vCPUs (AMD EPYC).", "relaxations with the learned potential PET-MAD and D3(BJ) (62 atoms): 63 s on 8 vCPUs (AMD EPYC).", "search for the step's paths with the learned potential PET-MAD and D3(BJ) (64 atoms): 930 s on 16 vCPUs (AMD EPYC).", "starts for a second search with the learned potential PET-MAD and D3(BJ) (64 atoms): 213 s on 8 vCPUs (AMD EPYC).", "searches for saddles and their ends with a learned potential, and not DFT (64 atoms): 26 s on one shared H100.", "single points on a second search's paths with the learned potential PET-MAD and D3(BJ) (64 atoms): 45 s on 4 vCPUs (AMD EPYC).", "r²SCAN+rVV10 search for saddles and their ends in VASP, with the learned potential PET-MAD choosing the steps (64 atoms): 14,636 s on 32 vCPUs (AMD EPYC).", "rev-vdW-DF2 single point of a molecule in VASP, after a rough start in RPBE (2 atoms): 48 s on 8 vCPUs (AMD EPYC).", "RPBE single point of a molecule in VASP, after a rough start in RPBE (2 atoms): 26 s on 8 vCPUs (AMD EPYC).", "HSE06-D3(BJ) single point of a molecule in VASP, after a rough start in RPBE (2 atoms): 37 s on 8 vCPUs (AMD EPYC).", "rev-vdW-DF2 single point in VASP, after a rough start in RPBE, 4 runs (62 to 64 atoms): 750 to 1,264 s each on 32 vCPUs (AMD EPYC).", "RPBE single point in VASP, after a rough start in RPBE, 4 runs (62 to 64 atoms): 630 to 790 s each on 32 vCPUs (AMD EPYC, Intel Xeon).", "HSE06-D3(BJ) single point in VASP, after a rough start in RPBE, 4 runs (62 to 64 atoms): 9,252 to 11,746 s each on 32 vCPUs (AMD EPYC).", "r²SCAN+rVV10 force constants by finite differences in VASP, 4 runs (62 to 64 atoms): 10,910 to 18,123 s each on 32 vCPUs (AMD EPYC, Intel Xeon).", "r²SCAN+rVV10 force constants by finite differences in VASP (2 atoms): 359 s on 8 vCPUs (AMD EPYC)."]}